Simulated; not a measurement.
{"formula": "Sc6CoNi5", "space_group": "Cmmm", "property": "Bader charges", "method": {"name": "r²SCAN, with Bader's analysis of the density", "program": "our DFT code", "known_error": "In our tests on over 100 crystals, our DFT code's and VASP's mean charges of an element differed by 0.01 e in the median, and by about 0.3 e at most, in perchlorates, where our DFT code's match a calculation with all the electrons."}, "notes": ["Sites are numbered by element in the order of the structure's list, and are given only where an element's atoms differ by 0.05 e or more.", "A Bader charge is not an oxidation state: in a salt it's usually smaller, and in an alloy it also counts how the atoms share the space.", "Our own script averages the atoms' charges, and gives any maximum of the density on a bond between two like atoms of a non-metal or metalloid to those atoms.", "Electrons between the atoms, as in an electride, count as an atom's unless the density has a maximum there.", "The remaining notes are on the crystal's structure and ground state.", "r²SCAN puts the magnetic metals Cr, Fe and Co too low in energy beside many of their compounds, so one that has been made can seem unstable, most of all where that element is among its competing phases.", "r²SCAN can give a metal moments that are too large, or that the real one lacks, and can choose the wrong order."], "structure": {"cell": {"a": 4.462, "b": 13.379, "c": 6.28}, "sites": [["Sc", "4k", 0, 0, 0.2488], ["Sc", "8n", 0, 0.3333, 0.249], ["Co", "2b", 0.5, 0, 0], ["Ni", "2c", 0.5, 0, 0.5], ["Ni", "4i", 0, 0.1664, 0], ["Ni", "4j", 0, 0.1677, 0.5]], "relaxed_in": "r²SCAN", "starting_structure": "a calculated one from the Alexandria database"}, "values": {"mean_charges_e": {"Sc": 1.48, "Co": -1.37, "Ni": -1.5}, "charges_of_unlike_sites_e": {"Ni1": -1.5, "Ni2": -1.53, "Ni3": -1.47}, "mean_basin_volumes_Å3": {"Sc": 10.8, "Co": 20.1, "Ni": 20.5}}, "ground_state": {"method": "r²SCAN", "program": "our DFT code", "energy_above_hull_meV_per_atom": 6, "magnetic_order": "antiferromagnetic"}, "run_times": {"this_property": ["Our DFT code, r²SCAN single point with Bader charges (24 atoms, 252 k-points, spin-polarised): 99 s on 16 vCPUs (AMD EPYC)."]}}